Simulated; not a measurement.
{"formula": "TlPu(AsO4)2", "space_group": "C2/m", "property": "effective masses", "method": {"name": "r²SCAN without spin–orbit coupling or phonons, as the bare bands' conductivity masses, averaged over each edge's carriers at 300 K", "program": "The DFT code and BoltzTraP2 26.3.1"}, "notes": ["A carrier's mass is the harmonic mean over directions.", "The distance to the next band is the least at one k-point, among the states within 0.1 eV of the edge.", "The masses are averaged over magnetic domains.", "A density-of-states mass is that of one band with both spins which would hold as many carriers.", "The moments are held in their order, which a real crystal may have lost at 300 K. Another order, even of nearly the same energy, can halve or double a heavy mass.", "Values are capped at 50 mₑ. A heavier mass is only rough, and the interpolation's noise can make it far too light.", "In reality an actinide's 5f bands are much changed by spin–orbit coupling and by correlation, which are left out, so the figures for any edge that is made of them are only a rough guide.", "Coordinates of k are in the reciprocal axes of the conventional cell.", "The remaining notes are on the crystal's structure and ground state.", "A partly filled 5f shell has several states in r²SCAN, and a calculation can end in one that is up to 0.1 eV per atom above the lowest, with another gap and another ranking of the magnetic orders.", "r²SCAN puts the filled 5f levels of plutonium too high and the empty ones too low, so the real gap may be much wider than r²SCAN's, as it was by 1.5 to 2 eV in our tests of three dioxides.", "r²SCAN can choose the wrong magnetic order, or give one to a crystal that really has none."], "caution": "Some of these results are doubtful; see the notes after them.", "values": {"electron_mass_mₑ": "over 50", "electron_masses_by_direction_mₑ": {"at 2° from the normal to the bc plane": "over 50", "along b": "over 50", "at 2° from c": "over 50"}, "electron_density_of_states_mass_mₑ": 22, "effective_density_of_conduction_states_at_300_K_per_cm3": 2.7e+21, "conduction_bottom_at": "zone-boundary point k = (1, 0, 0)", "distance_to_the_next_conduction_band_of_its_spin_eV": 0.19, "distance_to_the_conduction_bottom_of_the_other_spin_eV": 0.53, "hole_mass_mₑ": 3.5, "hole_masses_by_direction_mₑ": {"at 14° from c": 2.2, "at 14° from the normal to the bc plane": 3.9, "along b": 6.5}, "hole_density_of_states_mass_mₑ": 4.2, "effective_density_of_valence_states_at_300_K_per_cm3": 2.1e+20, "valence_top_at": "zone-boundary point k = (1, 0, −0.5)", "distance_to_the_next_valence_band_of_its_spin_eV": 0.22, "distance_to_the_valence_top_of_the_other_spin_eV": 0.09}, "structure": {"cell": {"a": 8.757, "b": 5.73, "c": 8.426, "beta": 93.76}, "sites": [["Tl", "2a", 0, 0, 0], ["Pu", "2c", 0, 0, 0.5], ["As", "4i", 0.3691, 0, 0.7147], ["O", "4i", 0.2374, 0, 0.5534], ["O", "4i", 0.303, 0, 0.8907], ["O", "8j", 0.0198, 0.2608, 0.3186]], "relaxed_in": "r²SCAN", "starting_structure": "a calculated one from the Alexandria database"}, "ground_state": {"method": "r²SCAN", "program": "dft", "energy_above_hull_meV_per_atom": 77, "magnetic_order": "ferromagnetic", "kind_of_order_is_decided_in_this_method": false}, "notes_on_the_results": {"notes": ["The conduction band comes within 0.02 eV of its bottom at the zone-boundary point k = (1, 0, −0.5) too.", "Electrons, whose edge lies at the zone-boundary point k = (1, 0, 0): 130 mₑ at 2° from the normal to the bc plane, 160 along b and 910 at 2° from c, with a harmonic mean of 200. Their band comes within 0.02 eV of that edge at the zone-boundary point k = (1, 0, −0.5), where the gap counts as direct. Their density-of-states mass, that of one band with both spins which would hold as many carriers as all their valleys do, is 22.5 mₑ. At the edge's own wavevector, the next band of its spin lies 0.26 eV higher. Among the states within 0.1 eV of the edge, that vertical distance falls to about 0.19 eV. The other spin's edge lies about 0.53 eV higher.", "HSE06 puts the conduction bottom at zone-boundary point k = (0.5, 0.5, 0), so the electrons' masses may differ from these.", "HSE06 puts the valence top at zone-boundary point k = (0.5, 0.5, −0.5), so the holes' masses may differ from these.", "The gap of these bands, 1.02 eV, is well under HSE06's, 1.93, so their edges may be other states than the real ones, or have other shapes.", "The remaining notes are on the crystal's structure and ground state.", "The ground state's moments on plutonium are the spins alone, without the orbital moments that spin–orbit coupling brings. The real moments on plutonium, and their order, may be quite different, or they may vanish.", "The magnetic order is undecided, since an order that lay near or below parallel spins in rougher runs has no final run on this structure.", "A distortion to a lower symmetry shifts atoms by up to 0.06 Å, which is averaged out in the structure that is given."], "on_the_method": {"known_error": "We have no test on magnets or on bands as narrow as its electrons' and holes', whose masses depend strongly on the functional, and whose real carriers often hop as small polarons."}}, "run_times": {"this_property": ["r²SCAN single point with band energies, 5 runs (12 atoms, 196 k-points, spin-polarised): from 43 s (bands at 302 k-points) to 2.6 min (bands at 269 k-points) on 16 vCPUs, summing to 7.5 min.", "BoltzTraP2, band interpolation and Boltzmann transport (12 atoms, 8 bands, 663 irreducible k-points): 15 s on 4 vCPUs (AMD EPYC).", "Together these used 2.0 vCPU-hours."]}}